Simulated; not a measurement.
{"formula": "KZnF3", "space_group": "Pm-3m", "property": "the elastic constants, and the bulk, shear and Young's moduli", "method": {"name": "small strains, starting from the crystal as relaxed in AM05", "program": "VASP 6.6.1", "run_in": "AM05", "as_run": ["VASP strained the relaxed crystal, in AM05."], "in_general": "The cell is strained slightly along each independent direction, its atoms are relaxed, and the elastic constants are read from the stresses, in the ground state's own method and magnetic order. The moduli are Hill's means for a dense polycrystal at 0 K. They say how a perfect crystal gives at first, and nothing of when it yields or breaks. Our DFT code, VASP or ABINIT gives the forces and stresses, and our own scripts fit the constants to them. Outside our DFT code they also relax the atoms, and they correct VASP's stress for its cutoff."}, "notes": ["VASP strained the relaxed crystal, in AM05."], "values": {"bulk_modulus_in_GPa": 75, "shear_modulus_in_GPa": 35, "Young's_modulus_in_GPa": 91}, "structure": {"cell": {"a": 4.077}, "sites": [["K", "1a", 0, 0, 0], ["Zn", "1b", 0.5, 0.5, 0.5], ["F", "3c", 0, 0.5, 0.5]], "relaxed_in": "AM05", "starting_structure": "a measured one from the Crystallography Open Database"}, "notes_on_the_results": {"notes": ["Elastic constants in GPa (atoms relaxed under strains of about 1%): C₁₁ = 126, C₁₂ = 49.2, C₄₄ = 33.2.", "A polycrystal, by Hill's mean: bulk modulus 74.8 GPa, shear modulus 35.2 GPa, Young's modulus 91.3 GPa, Poisson's ratio 0.30."]}, "run_times": {"this_calculation": ["The learned potential PET-OMat, finite-difference Hessian to precondition DFT's relaxation, 2 runs (5 atoms): 1 s each on 4 vCPUs (AMD EPYC).", "VASP, AM05 relaxation in a fixed cell for the elastic constants, 2 runs (5 atoms, 256 k-points, 1 step): 19 to 20 s each on 16 vCPUs (AMD EPYC).", "Together these used 11 vCPU-minutes."]}}